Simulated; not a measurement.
{"formula": "BiSbTe3", "space_group": "P2/m", "property": "a dopant's or impurity's charge states, levels and formation energy", "of": {"defect": "Ti on Sb's site"}, "series": ["Guests on Sb's site in BiSbTe3 (P2/m)", "Ti on Sb's site in different crystals"], "results": {"r²SCAN+rVV10": {"method": {"name": "r²SCAN+rVV10 supercell at one k-point, searched from several starting structures in PBEsol, corrected for its size, and set against HSE06's band edges, with the energies of the states that are stable or nearly so from a larger supercell of 100 atoms at four k-points", "program": "VASP 6.6.1 for the supercells and the alignment of the band edges, and our DFT code for the host's permittivities, gap in HSE06 and competing phases, with our own scripts for the search, the relaxations and the size correction", "known_error": "As it's run here, against 45 measured levels of 3d metals on a site (19 in Si or Ge), this method was 0.21 eV off on average, or 17% of the gap (101% at worst), and mostly too high, where guessing mid-gap is 24% off. Any that it didn't find in the gap (8) count as at its edge. That missed our pass mark, since it often mistook the change from one guest to another. As it's run here, 30 levels of 3d metals were 0.19 eV from measured ones on average, or 22% of their mean depth, and mostly too high. Any that it didn't find in the gap (1) count as at its edge. For impurities of all sorts it missed our pass mark in Ge, since it lacked over a fifth of the levels and it often mistook the change from one guest to another: 29 levels were 24% of the gap off on average, and mostly too high. The tests of the method as it's run here weren't blind: the calculation, and our rules for which values count, were refined after results on those cases had been seen, though nothing was fitted to them. With earlier builds and no larger supercell, a blind test passed our mark on 28 levels of Ti to Cu, nearly all in tetrahedral semiconductors, whose depths were 0.18 eV from measured ones on average (21% of the mean depth), though both in gaps of over 3.5 eV were 0.8 eV too high. Formation energies were checked only for 8 interstitial 3d metals in Si, and were 0.43 eV (16%) from measured ones on average, and mostly too low.", "formation_energies": "They are VASP's, all lowered by 0.03 eV, which is our DFT code's difference from it on single points at a charge of +1, each with its own elements. That is because VASP's PAW files here are lighter."}, "values": {"host_band_gap_in_HSE06_eV": 0.6, "stable_charges": [1, 0], "transition_levels": [{"charges": "+1/0", "above_valence_band_eV": 0.37, "below_conduction_band_eV": 0.24}], "formation_energy_with_fermi_level_at_valence_band_top_eV": {"+1": 0.33, "0": 0.69, "-1": 1.36}, "formation_energy_with_fermi_level_in_mid_gap_eV": 0.63, "growth_for_these_energies": {"favours_the_defect": "most", "chemical_potentials_from_elements_at_0_K_eV": {"Ti": -2.07, "Sb": 0.0}, "in_equilibrium_with": ["elemental Sb", "solid Sb₂Te₃ from the Materials Project", "solid TiTe₂ from the Materials Project"]}, "unpaired_electrons": {"+1": 0, "0": 1}}, "bader_charges": {"method": "Bader's partition of r²SCAN+rVV10's density in our DFT code, on VASP's structures and spins, in units of e. They are usually much smaller than formal charges.", "by_the_cell's_charge": {"+1": {"guest": 1.54, "atom_that_it_replaces": 0.6, "nearest_neighbours": [{"element": "Te", "count": 6, "mean_charge": -0.6, "in_the_perfect_crystal": -0.48}]}, "0": {"guest": 1.44, "atom_that_it_replaces": 0.6, "nearest_neighbours": [{"element": "Te", "count": 6, "mean_charge": -0.63, "in_the_perfect_crystal": -0.48}]}}}, "second_code": {"method": "Our DFT code repeated the stable states in r²SCAN+rVV10 as single points on VASP's structures and spins, with its own PAW files and its own energies of the elements. It then searched each for a lower electronic state, with the spin free and the atoms held. The structures, the band edges, any change in a larger supercell and any hydrogen-like estimate are taken from the first calculation, so those aren't checked.", "levels_above_valence_band": {"(+1/0)": {"VASP_eV": 0.37, "dft_eV": 0.34, "difference_as_percent_of_the_gap": -3.6}}, "formation_energy_from_the_elements_in_mid_gap": {"VASP_eV": -1.41, "dft_eV": -1.44, "difference_as_percent": -2.0}, "search_by_charge": {"+1": "It found no state more than 0.05 eV lower.", "0": "It found no state more than 0.05 eV lower."}}, "g0w0": {"method": "Our DFT code ran G₀W₀ from r²SCAN, without spin–orbit coupling, on the host's own cell, with a k-mesh of 4×2×2, and on the defect's closed shells, with the supercell's 50 sites and one k-point. A closed shell's quasiparticle gives the level with the atoms held, and our own code corrects that for the cell's size, taking its charge as a point. VASP's energy of the relaxation that follows is added where an electron leaves, and subtracted where one arrives. A level that takes several electrons at once is the mean of its steps. These levels weren't converged in the cell's size or checked against measurements, and a d or f level can depend strongly on the functional from which G₀W₀ starts.", "host's_gap_eV": 0.57, "levels": {"(+1/0)": {"r²SCAN+rVV10's_level_as_percent_of_HSE06's_gap": 60, "G₀W₀'s_level_above_its_valence_band_eV": 0.52, "as_percent_of_its_gap": 90, "steps": [{"from_charge": 1, "to_charge": 0, "G₀W₀'s_level_with_the_atoms_held_eV": 0.62, "r²SCAN+rVV10's_relaxation_energy_eV": 0.09, "change_in_a_larger_supercell_eV": -0.01}]}}}}, "HSE06": {"method": {"name": "HSE06 supercell at one k-point, with the atoms relaxed from where r²SCAN+rVV10 left them after a search in PBEsol, and corrected for its size, with r²SCAN+rVV10's changes of energy in a larger supercell of 100 atoms at four k-points", "program": "Our DFT code, after the semilocal runs in VASP 6.6.1, with our own scripts for the search, the relaxations and the size correction", "known_error": "As it's run here, against 45 measured levels of 3d metals on a site (19 in Si or Ge), this method was 0.18 eV off on average, or 16% of the gap (101% at worst), where guessing mid-gap is 24% off. Any that it didn't find in the gap (7) count as at its edge. That missed our pass mark, since it often mistook the change from one guest to another. As it's run here, 30 levels of 3d metals were 0.18 eV from measured ones on average, or 21% of their mean depth. Any that it didn't find in the gap (5) count as at its edge. For impurities of all sorts it missed our pass mark in Ge, since it lacked over a fifth of the levels and it often mistook the change from one guest to another: 30 levels were 24% of the gap off on average, and mostly too high. The tests of the method as it's run here weren't blind: the calculation, and our rules for which values count, were refined after results on those cases had been seen, though nothing was fitted to them."}, "values": {"host_band_gap_eV": 0.63, "stable_charges": [1, 0], "transition_levels": [{"charges": "+1/0", "above_valence_band_eV": 0.07, "below_conduction_band_eV": 0.57}]}}, "DD-RSH-CAM": {"method": {"name": "DD-RSH-CAM supercell at one k-point, with the atoms relaxed from where r²SCAN+rVV10 left them after a search in PBEsol, and corrected for its size, with r²SCAN+rVV10's changes of energy in a larger supercell of 100 atoms at four k-points", "program": "Our DFT code, after the semilocal runs in VASP 6.6.1, with our own scripts for the search, the relaxations and the size correction", "known_error": "As it's run here, against 42 measured levels of 3d metals on a site (19 in Si or Ge), this method was 0.23 eV off on average, or 19% of the gap (89% at worst), where guessing mid-gap is 24% off. Any that it didn't find in the gap (7) count as at its edge. That missed our pass mark, since it often mistook the change from one guest to another. It gave no value for 3 more. As it's run here, 27 levels of 3d metals were 0.44 eV from measured ones on average, or 51% of their mean depth. We count that as a miss. Any that it didn't find in the gap (7) count as at its edge. It gave no value for 3 more, which may be the harder ones. For impurities of all sorts it missed our pass mark in Ge, since it lacked over a fifth of the levels and it often mistook the change from one guest to another: 30 levels were 23% of the gap off on average, and mostly too high. The tests of the method as it's run here weren't blind: the calculation, and our rules for which values count, were refined after results on those cases had been seen, though nothing was fitted to them."}, "values": {"host_band_gap_eV": 0.47, "stable_charges": [0, -1], "transition_levels": [{"charges": "0/-1", "above_valence_band_eV": 0.45, "below_conduction_band_eV": 0.02}]}}}, "formation_energy_from_the_elements_in_mid_gap": {"about": "The guest comes from its element at 0 K, and any atom that it replaces returns to its own, so no compound limits their chemical potentials. The Fermi level is in the middle of HSE06's gap, and each method has its own lowest charge there. The elements have r²SCAN's structures and magnetic orders in each method, but for weak moments and moves worth under 0.05 eV, and any change that r²SCAN found in a larger supercell is added in each. Unless it's noted otherwise, the r²SCAN and rev-vdW-DF2 values are VASP's, shifted by our DFT code's difference from it on single points in r²SCAN. The HSE06 value comes from the same code and supercells as its levels, with no dispersion forces. The rev-vdW-DF2 value comes from single points in VASP on r²SCAN's structures and spins, at each charge within 0.5 eV of the lowest in r²SCAN. HSE06's and rev-vdW-DF2's formation energies haven't been checked against measurements. The charge in mid-gap is +1 in r²SCAN+rVV10, 0 in HSE06, +1 in rev-vdW-DF2. HSE06's value rests on elemental Ti, and a hybrid is poorly suited to a metal with partly filled d bands.", "r²SCAN+rVV10": {"program": "VASP, shifted towards our DFT code", "charge": 1, "energy_eV": -1.44}, "HSE06": {"program": "our DFT code", "charge": 0, "energy_eV": -1.78, "by_charge_with_fermi_level_at_valence_band_top_eV": {"+1": -1.85, "0": -1.78}}, "rev-vdW-DF2": {"program": "VASP, shifted towards our DFT code", "charge": 1, "energy_eV": -1.08}, "agreement": {"on_the_sign": "they agree", "spread_eV": 0.7, "spread_as_percent_of_the_mean_size": 49}}, "explaining_quantities": {"about": "These are for the first supercell, and the charges that came out stable, except those whose energy is only an estimate. Each functional relaxes from the last one's structure, and stops once it's predicted to gain under 8 meV more (16 in r²SCAN, after its first step), so distances may be a few hundredths of an Å off its own minimum, or still the last one's. One k-point can split bonds that should be equal, by as much as 6% for a soft centre in a narrow gap, and so a splitting of that size doesn't show a real distortion. A guest's move off its site may be false too. Orbitals are Kohn–Sham ones at the supercell's one k-point, which misses the band edges, and count from that functional's own valence-band top with no correction for the cell's charge, so they aren't transition levels. The nearest atoms needn't all be bonded.", "host_band_edges_on_r²SCAN+rVV10's_structure_with_the_mean_potentials_aligned": {"r²SCAN+rVV10": {"valence_band_top_eV": 0.0, "conduction_band_bottom_eV": 0.44}, "HSE06": {"valence_band_top_eV": -0.16, "conduction_band_bottom_eV": 0.44}}, "host_static_permittivity_in_r²SCAN_principal_values": [27.1, 157.0, 159.9], "r²SCAN+rVV10": {"moments_and_shares": "within VASP's atomic spheres", "nearest_atoms_of_the_replaced_atom_Å": {"Te": [2.98, 3.01, 3.02, 3.19, 3.2, 3.22]}, "by_charge": {"+1": {"nearest_atoms_Å": {"Te": [2.81, 2.82, 2.82, 2.87, 2.88, 2.9]}, "guest_off_its_site_Å": 0.17, "largest_move_of_a_host_atom_Å": 0.31, "the_cell's_moment_μB": 0, "highest_filled_orbital": {"eV": -0.28, "percent_on_the_guest": 6}, "lowest_empty_orbital": {"eV": 0.52, "percent_on_the_guest": 72}}, "0": {"nearest_atoms_Å": {"Te": [2.86, 2.87, 2.87, 2.93, 2.94, 2.95]}, "guest_off_its_site_Å": 0.17, "largest_move_of_a_host_atom_Å": 0.25, "the_cell's_moment_μB": 1, "moment_on_the_guest_μB": 0.94, "highest_filled_orbital": {"eV": 0.06, "percent_on_the_guest": 74}, "lowest_empty_orbital": {"eV": 0.67, "percent_on_the_guest": 55}}}}, "HSE06": {"moments_and_shares": "Hirshfeld's and Voronoi's, in our DFT code", "nearest_atoms_of_the_replaced_atom_Å": {"Te": [2.96, 2.99, 3.0, 3.18, 3.2, 3.21]}, "by_charge": {"+1": {"nearest_atoms_Å": {"Te": [2.78, 2.79, 2.8, 2.82, 2.83, 2.85]}, "guest_off_its_site_Å": 0.2, "largest_move_of_a_host_atom_Å": 0.33, "the_cell's_moment_μB": 0, "highest_filled_orbital": {"eV": -0.27, "percent_on_the_guest": 3}, "lowest_empty_orbital": {"eV": 0.94, "percent_on_the_guest": 24}}, "0": {"nearest_atoms_Å": {"Te": [2.87, 2.88, 2.88, 2.88, 2.91, 2.92]}, "guest_off_its_site_Å": 0.19, "largest_move_of_a_host_atom_Å": 0.24, "the_cell's_moment_μB": 1, "moment_on_the_guest_μB": 0.98, "highest_filled_orbital": {"eV": -0.26, "percent_on_the_guest": 3}, "lowest_empty_orbital": {"eV": 0.97, "percent_on_the_guest": 2}}}}, "DD-RSH-CAM": {"moments_and_shares": "Hirshfeld's and Voronoi's, in our DFT code", "nearest_atoms_of_the_replaced_atom_Å": {"Te": [2.97, 3.0, 3.01, 3.19, 3.2, 3.22]}, "by_charge": {"0": {"nearest_atoms_Å": {"Te": [2.88, 2.89, 2.89, 2.89, 2.92, 2.94]}, "guest_off_its_site_Å": 0.2, "largest_move_of_a_host_atom_Å": 0.25, "the_cell's_moment_μB": 1, "moment_on_the_guest_μB": 1.01, "highest_filled_orbital": {"eV": -0.27, "percent_on_the_guest": 2}, "lowest_empty_orbital": {"eV": 0.79, "percent_on_the_guest": 1}}, "-1": {"nearest_atoms_Å": {"Te": [2.95, 2.96, 2.98, 3.02, 3.03, 3.07]}, "guest_off_its_site_Å": 0.12, "largest_move_of_a_host_atom_Å": 0.13, "the_cell's_moment_μB": 2, "moment_on_the_guest_μB": 1.77, "highest_filled_orbital": {"eV": -0.18, "percent_on_the_guest": 30}, "lowest_empty_orbital": {"eV": 0.79, "percent_on_the_guest": 1}}}}}, "structure": {"host": {"relaxed_in": "r²SCAN+rVV10", "relaxed_by": "our DFT code", "cell": {"a": 7.526, "b": 4.339, "c": 10.692, "beta": 103.61}, "sites": [["Bi", "2m", 0.3967, 0, 0.1951], ["Sb", "2n", 0.1013, 0.5, 0.8084], ["Te", "1a", 0, 0, 0], ["Te", "1e", 0.5, 0.5, 0], ["Te", "2m", 0.2064, 0, 0.646], ["Te", "2n", 0.2771, 0.5, 0.3604]], "starting_structure": "an ordered model of a disordered alloy, made by putting other elements into a structure from the Materials Project or the Crystallography Open Database and relaxing it with the learned potential PET-OMat"}, "defect_in_r²SCAN+rVV10": {"supercell_vectors_Å": [[-7.526, 8.678, 0.004], [5.016, 4.339, 10.388], [2.51, 8.678, -10.393]], "the_16_nearest_atoms_from_the_guest_by_charge_Å": {"+1": [["Te", -2.22, 0.01, -1.72], ["Te", 1.08, -1.99, -1.69], ["Te", 1.12, 1.98, -1.68], ["Te", -1.15, -2.01, 1.7], ["Te", -1.12, 2.02, 1.72], ["Te", 2.36, 0.01, 1.69], ["Sb", 0.02, 4.3, -0.16], ["Bi", -3.72, 2.18, -0.17], ["Sb", -0.02, -4.32, -0.17], ["Bi", -3.73, -2.19, -0.21], ["Bi", 3.77, -2.17, -0.22], ["Bi", 3.81, 2.15, -0.22], ["Sb", -2.47, 0.0, 3.83], ["Bi", 1.26, -2.16, 3.87], ["Bi", 1.27, 2.17, 3.88], ["Te", -4.99, -0.01, 1.82]], "0": [["Te", 1.14, 2.02, -1.67], ["Te", -2.26, 0.0, -1.76], ["Te", 1.1, -2.03, -1.71], ["Te", -1.14, 2.05, 1.76], ["Te", -1.16, -2.06, 1.75], ["Te", 2.39, 0.01, 1.73], ["Bi", -3.69, 2.16, -0.17], ["Sb", 0.02, 4.29, -0.16], ["Bi", -3.71, -2.19, -0.22], ["Sb", 0.0, -4.33, -0.18], ["Bi", 3.76, -2.17, -0.2], ["Bi", 3.81, 2.15, -0.23], ["Sb", -2.46, -0.01, 3.81], ["Bi", 1.27, -2.17, 3.86], ["Bi", 1.28, 2.18, 3.89], ["Te", -4.99, -0.02, 1.83]]}}}, "notes": {"on all the methods": ["Charges from +1 to −1 were calculated, in a supercell of 50 atoms whose images lie 11.5 Å apart. There, at one mean-value k-point, away from Γ, VASP relaxed 29 defect structures with PBEsol, and then, with r²SCAN+rVV10, the best at each charge that the defect held. A relaxation stops, often at its first step in the second functional, once it is predicted to gain under 4 meV more in the first or 8 meV in the second (16 after its first step), and that gain is counted. One that runs out of steps may have up to 50 meV left. The size correction (after Kumagai and Oba) uses a static permittivity of 27 to 160 by axis. Across a direct gap of only 0.47 eV that permittivity may be too large, and so the correction too small. It may also be unconverged. Of the structures in PBEsol, 12 began from random distortions, at charges of +1, 0 and −1. Where PBEsol left other forms near the best there, the lowest few were relaxed in r²SCAN+rVV10 too. That stage found no clearly lower state that is counted.", "Only the nearest neighbours are listed, so longer bonds may be left out.", "Every value leaves out spin–orbit coupling, which in r²SCAN+rVV10 narrows the host's gap by 0.35 eV (78%).", "The host was relaxed with its symmetry kept. On a coarser k-mesh that both codes took, VASP's gap with the supercell's PAW files differs from our DFT code's in HSE06 by −0.069 eV (−11.4%), and in DD-RSH-CAM by −0.055 eV (−11.9%). The conduction-band bottom is set by our DFT code's gap, so depths below it from VASP's cells would change by as much against VASP's own.", "DD-RSH-CAM's share of exact exchange comes from the electronic permittivity in r²SCAN, and wasn't made self-consistent. Fitted to the screening in the random-phase approximation on r²SCAN's bands, its inverse range is 1.17 Å⁻¹.", "Spin–orbit coupling closes the host's gap in r²SCAN, or nearly does, and may invert its bands, so that gap's change may understate how far the edges move.", "The search can still miss a lower structure. In 91 settled defects of a random sample, twelve further random starting structures at each charge that they held lowered the least energy at some Fermi level by over 0.1 eV in 11, in r²SCAN's first supercell. The median of those falls was 0.4 eV (17% of the gap), and the largest 1.9 eV. Counting unstable charges too, 27 of 424 states fell by over 0.1 eV. This record's values include no such further random structures.", "To scale any error here, 0.1 eV is 17% of this crystal's gap in HSE06. The tests and other runs of ours that the methods' notes cite mostly used earlier builds of the programs."], "on r²SCAN+rVV10": ["Aligned by the mean electrostatic potential, HSE06's valence-band top lies 0.16 eV below r²SCAN+rVV10's, and its conduction-band bottom 0.01 eV above r²SCAN+rVV10's, whose gap is 0.44 eV with the supercell's settings. Unless it is said below, a deep level stays put while those edges move, so its depth changes by that edge's shift.", "With r²SCAN+rVV10, VASP also relaxed the states that are stable or nearly so in a larger supercell, of 100 atoms whose images lie 15.1 Å apart, and corrected them likewise. That changed their energies by +0.12 eV at +1, +0.10 eV at 0 and +0.05 eV at −1. In that cell they and the perfect crystal were last relaxed with four k-points in place of one, which by itself changed their energies by up to 0.02 eV. The results include those changes, while the structures and the relaxation that follows a capture are the first cell's. Any other charge takes the change of the nearest one that was repeated. Counting from the valence-band top, the first cell alone gave (+1/0) at 0.38 eV. A still larger cell might move the formation energy by up to as much again, either way.", "No negative state was found to be stable in the gap (though the crossing (0/−1) lies only 0.06 eV inside the conduction band).", "At a charge of +1, it has 6 Te at 2.81 to 2.90 Å, where Sb had 6 Te at 2.99 to 3.21 Å. At a charge of 0, with one unpaired electron and 79% of the atoms' spin on one Ti, it has 6 Te at 2.86 to 2.95 Å, where Sb had 6 Te at 2.99 to 3.21 Å.", "These energies put the crystal 2 meV per atom above its competing phases of other formulas, which is within the functional's error, so it is taken as level with them, which narrows the chemical potentials' range or fixes them.", "At a charge of 0 the defect can capture a hole from the valence-band top, which frees 0.37 eV. The atoms then move, by 2.0 amu^½ Å in mass-weighted distance, and give 0.14 eV to phonons, so the emission peaks at 0.22 eV. Of that relaxation, 0.05 eV is the correction for the cell's size, mostly for the ions' polarisation beyond it. The motion and its forces are only those within the cell. By the forces that set off that motion, the phonons' mean energy is 14 meV, and so the Huang–Rhys factor is 10. That makes the band 0.10 eV wide at half its height in the cold, and 0.20 eV at 300 K. The two states' parabolas cross 0.09 eV up, which is the classical barrier to capture without light. Any error in HSE06's gap passes into these energies. Stiff modes rule the phonons' mean energy, so the Huang–Rhys factor is a lower bound. This isn't the light of a transition within Ti's own d or f shells, which wasn't calculated. In our tests of an earlier version of this method in GaN, emission peaks were 0.15 to 0.9 eV too low, or 4 to 26% of its gap.", "Where Ti has a partly filled d or f shell, its levels are less sure, since r²SCAN misplaces such a shell.", "The chemical potentials rest on energies at 0 K in r²SCAN+rVV10, by our DFT code, of the elements, the host and any competing phases, each relaxed within its symmetry and searched for lower magnetic states in small cells. Those phases were picked from lists of known and predicted crystals by earlier calculations and learned potentials' estimates, so one may have been missed. Unmeasured cells that seem to be only the host with a little of the guest weren't counted."], "on HSE06": ["Our DFT code then relaxed the perfect cell and three of the defect's structures in HSE06, on the same lattice but without dispersion forces. The perfect cell's atoms moved by up to 0.05 Å, which gained 0.05 eV, and the defect's structures were given the same moves beforehand. The valence-band top and the gap of 0.63 eV are HSE06's by our DFT code for the crystal's own cell, whose atoms were relaxed likewise, but on a k-mesh and with its symmetry kept. That widened the gap by 0.03 eV.", "At each structure's end our DFT code searched for a lower electronic state, with the net spin free. The atoms were held in that search, so it can miss a state that is lower only once they have moved. For the states that count it found none more than 0.03 eV lower.", "With r²SCAN+rVV10, VASP also relaxed the states that are stable or nearly so in a larger supercell, of 100 atoms whose images lie 15.1 Å apart, and corrected them likewise. That changed their energies by +0.12 eV at +1, +0.10 eV at 0 and +0.05 eV at −1. In that cell they and the perfect crystal were last relaxed with four k-points in place of one, which by itself changed their energies by up to 0.02 eV. HSE06 wasn't run in that cell, and its energies at those charges are given the same changes. Any other charge takes the change of the nearest one that was repeated.", "As the Fermi level rises through the gap, the defect's charge goes from +1 to 0. (+1/0) lies 0.07 eV above the valence-band top and 0.57 eV below the conduction-band bottom. No negative state was found to be stable in the gap (though the crossing (0/−1) lies only 0.01 eV inside the conduction band).", "Counting from the valence-band top, the study from r²SCAN+rVV10's energies, in HSE06's gap of 0.60 eV on r²SCAN's structure, has (+1/0) at 0.37 eV.", "At a charge of +1, it has 6 Te at 2.78 to 2.85 Å, where Sb had 6 Te at 2.96 to 3.20 Å. At a charge of 0, with one unpaired electron and 88% of the atoms' spin on one Ti, it has 6 Te at 2.87 to 2.92 Å, where Sb had 6 Te at 2.96 to 3.20 Å.", "The defect's own relaxation in HSE06 gained 0.04 eV at +1, 0.03 eV at 0 and 0.04 eV at −1.", "Where Ti has a partly filled d or f shell, its levels are less sure, since its starting structures and spins come from semilocal functionals, and a hybrid too can misplace such a shell.", "The level (+1/0) lies so near the valence-band top that the charge +1 may not be stable."], "on DD-RSH-CAM": ["Our DFT code then relaxed the perfect cell and three of the defect's structures in DD-RSH-CAM, on the same lattice but without dispersion forces. The perfect cell's atoms moved by up to 0.02 Å, which gained 0.00 eV, and the defect's structures were given the same moves beforehand. The valence-band top and the gap of 0.47 eV are DD-RSH-CAM's by our DFT code for the crystal's own cell, whose atoms were relaxed likewise, but on a k-mesh and with its symmetry kept. That widened the gap by 0.01 eV. DD-RSH-CAM's share of exact exchange falls from 100% at short range to 3% at long range, which is the inverse of the crystal's electronic permittivity, and is half way between at 0.4 Å.", "At each structure's end our DFT code searched for a lower electronic state, with the net spin free. The atoms were held in that search, so it can miss a state that is lower only once they have moved. For the states that count it found none more than 0.03 eV lower.", "With r²SCAN+rVV10, VASP also relaxed the states that are stable or nearly so in a larger supercell, of 100 atoms whose images lie 15.1 Å apart, and corrected them likewise. That changed their energies by +0.12 eV at +1, +0.10 eV at 0 and +0.05 eV at −1. In that cell they and the perfect crystal were last relaxed with four k-points in place of one, which by itself changed their energies by up to 0.02 eV. DD-RSH-CAM wasn't run in that cell, and its energies at those charges are given the same changes. Any other charge takes the change of the nearest one that was repeated.", "As the Fermi level rises through the gap, the defect's charge goes from 0 to −1. (0/−1) lies 0.45 eV above the valence-band top and 0.02 eV below the conduction-band bottom. No positive state was found to be stable in the gap (though the crossing (+1/0) lies only 0.21 eV inside the valence band).", "Counting from the valence-band top, the study from r²SCAN+rVV10's energies, in HSE06's gap of 0.6 eV, has (+1/0) at 0.37 eV. That puts (+1/0) 0.24 eV below HSE06's conduction-band bottom.", "At a charge of 0, with one unpaired electron and 90% of the atoms' spin on one Ti, it has 6 Te at 2.88 to 2.94 Å, where Sb had 6 Te at 2.98 to 3.21 Å. At a charge of −1, with two unpaired electrons and 87% of the atoms' spin on one Ti, it has 6 Te at 2.95 to 3.07 Å, where Sb had 6 Te at 2.98 to 3.21 Å.", "The defect's own relaxation in DD-RSH-CAM gained 0.03 eV at +1, 0.03 eV at 0 and 0.06 eV at −1.", "Where Ti has a partly filled d or f shell, its levels are less sure, since its starting structures and spins come from semilocal functionals, and a hybrid too can misplace such a shell.", "The level (0/−1) lies so near the conduction-band bottom that the charge −1 may not be stable."]}, "run_times": ["HSE06 single point, with a search for lower states, in our DFT code (50 atoms): 821 s on 8 vCPUs (Intel Xeon).", "HSE06 relaxation, with a search for lower states, in our DFT code, 4 runs (50 atoms): 300 to 3,294 s each on 8 vCPUs (AMD EPYC, Intel Xeon).", "HSE06 band edges of the host in our DFT code, 2 runs (10 atoms): 20 to 21 s each on 16 vCPUs (Intel Xeon).", "HSE06 relaxation of the host's own cell in our DFT code (10 atoms): 47 s on 8 vCPUs (AMD EPYC).", "DD-RSH-CAM single point, with a search for lower states, in our DFT code (50 atoms): 683 s on 8 vCPUs (Intel Xeon).", "DD-RSH-CAM relaxation, with a search for lower states, in our DFT code, 4 runs (50 atoms): 619 to 2,684 s each on 8 vCPUs (AMD EPYC, Intel Xeon).", "DD-RSH-CAM band edges of the host in our DFT code, 2 runs (10 atoms): 20 to 38 s each on 16 vCPUs (AMD EPYC, Intel Xeon).", "DD-RSH-CAM relaxation of the host's own cell in our DFT code (10 atoms): 58 s on 8 vCPUs (AMD EPYC).", "HSE06 single point of a reference in our DFT code, 2 runs (2 atoms): 21 to 79 s each on 8 vCPUs (AMD EPYC, Intel Xeon).", "r²SCAN+rVV10 single point, with a search for lower states, in our DFT code, 3 runs (50 atoms): 82 to 180 s each on 8 vCPUs (AMD EPYC, Intel Xeon).", "r²SCAN+rVV10 single point of a reference in our DFT code, 2 runs (2 atoms): 5 s each on 8 vCPUs (AMD EPYC, Intel Xeon).", "G₀W₀ of the host in our DFT code (10 atoms): 32 s on 16 vCPUs (AMD EPYC).", "G₀W₀ of a doped supercell in our DFT code (50 atoms): 128 s on 16 vCPUs (AMD EPYC)."]}